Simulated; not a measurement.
{"material": "amorphous Zr₀.₇Zn₀.₃O₁.₇ on 4H-SiC", "family": "amorphous insulators on GaN and silicon carbide", "design": {"channel": "4H-SiC", "host": "Zr", "guest": "Zn", "share": 0.3, "nitrogen": 0}, "what": "one periodic stack of partly crystallised Zr₀.₇Zn₀.₃O₁.₇ and 4H-SiC(0001), with two interfaces", "formula": "Zn11Zr26C120H24O75Si120", "method": "Quenched from the melt with the learned potential PET-MAD, and partly relaxed in r²SCAN with the channel's inner planes held. The barriers use this stack's line-up, HSE06 edges for the channel, and dielectric-dependent PBE0 edges for the vibrating glass. The channel is two mirrored halves, whose backs are capped with hydrogen and face each other across a gap.", "check_against_measurements": {"summary": "Barriers for holes were compared with 18 photoemission values from three groups, mostly of simple oxides on GaN. A change of insulator within one group's values was 0.63 eV off, against 1.03 eV for predicting no change, but among the metal oxides alone it was hardly better than predicting no change. Barriers for electrons failed the same check (1.6 eV off, no better than no change), and oxynitrides, the interface's own dipole and the other properties are unchecked.", "properties": {"barrier for holes": {"bar": "missed, with an error in a change of 0.63 eV, where 0.5 was allowed and predicting no change gives 1.03", "least_change_taken_as_resolved": "0.65 eV"}}, "failed": {"barrier for electrons": "an error in a change of 1.63 eV, against a bar of 0.50 and 1.60 for predicting no change"}}, "known_limit": "Against 12 measured cases on GaN and SiC, ten of this method's conduction edges were within about 0.8 eV, as often high as low. MgO's was about 3 eV too low, and that of an oxide of Al and Ti 1.5 eV too high. So a change in the barrier for electrons between insulators was no better than predicting none.", "caveats": ["By our own rule, a cell is partly crystallised if its cations' strongest Bragg peak is over half a perfect crystal's. Glassy ones have 0.15 to 0.4 of it, and some lie between.", "The hybrid's gaps of these glasses can miss those of real films by about 2 eV either way. Silica's is 9.9 eV against a measured 8.9 (Afanas'ev and Stesmans, 2000), and MgO's barriers on GaN are 2.3 eV for holes and 0.1 for electrons, against a measured 1.2 and 2.8 (Supardan and colleagues, 2019)."], "quench_ps": 13.8, "partly_crystallised": true, "strongest_bragg_peak_of_the_cations": 0.542, "barriers_ev": {"electrons": 0.286, "holes": 2.065}, "r2scan_gap_at_one_k_point_ev": 2.815, "largest_force_left_ev_angstrom": 0.072, "structure_from_learned_potential": {"lattice_angstrom": [[9.228, 5.328, 0.0], [-9.228, 5.328, 0.0], [0.0, 0.0, 43.802]], "sites_fractional": [["Si", 0.9989, 0.4967, 0.6267], ["Si", 0.1635, 0.8328, 0.6256], ["Si", 0.0008, 0.0047, 0.6251], ["Si", 0.1685, 0.3345, 0.6247], ["Si", 0.3317, 0.6663, 0.6266], ["Si", 0.3339, 0.1672, 0.6262], ["Si", 0.4972, 0.4977, 0.6259], ["Si", 0.6688, 0.8353, 0.6266], ["Si", 0.4939, 0.9956, 0.6276], ["Si", 0.6644, 0.3365, 0.6279], ["Si", 0.8342, 0.6685, 0.6267], ["Si", 0.8302, 0.1646, 0.6254], ["C", 0.1647, 0.665, 0.6121], ["C", 0.3317, 0.999, 0.6119], ["C", 0.1686, 0.1681, 0.6112], ["C", 0.3337, 0.5023, 0.6113], ["C", 0.4997, 0.8329, 0.6124], ["C", 0.5001, 0.3336, 0.6114], ["C", 0.6664, 0.6666, 0.6126], ["C", 0.8323, 0.0009, 0.6108], ["C", 0.6623, 0.1664, 0.6135], ["C", 0.8331, 0.5005, 0.6129], ["C", 0.9983, 0.8345, 0.6116], ["C", 0.9982, 0.3315, 0.6114], ["Si", 0.1663, 0.6661, 0.5686], ["Si", 0.3333, 0.9999, 0.5686], ["Si", 0.1672, 0.1669, 0.5681], ["Si", 0.3336, 0.5007, 0.5682], ["Si", 0.4999, 0.8333, 0.5688], ["Si", 0.5003, 0.3333, 0.5684], ["Si", 0.6666, 0.6667, 0.5688], ["Si", 0.833, 0.0002, 0.568], ["Si", 0.6653, 0.1665, 0.5691], ["Si", 0.8331, 0.5001, 0.5689], ["Si", 0.9995, 0.8333, 0.5683], ["Si", 0.9995, 0.333, 0.5682], ["C", 0.1667, 0.5, 0.5539], ["C", 0.3333, 0.8333, 0.5539], ["C", 0.1667, 1.0, 0.5539], ["C", 0.3333, 0.3333, 0.5539], ["C", 0.5, 0.6667, 0.5539], ["C", 0.5, 0.1667, 0.5539], ["C", 0.6667, 0.5, 0.5539], ["C", 0.8333, 0.8333, 0.5539], ["C", 0.6667, 1.0, 0.5539], ["C", 0.8333, 0.3333, 0.5539], ["C", 0.0, 0.6667, 0.5539], ["C", 0.0, 0.1667, 0.5539], ["Si", 0.1667, 0.5, 0.5107], ["Si", 0.3333, 0.8333, 0.5107], ["Si", 0.1667, 1.0, 0.5107], ["Si", 0.3333, 0.3333, 0.5107], ["Si", 0.5, 0.6667, 0.5107], ["Si", 0.5, 0.1667, 0.5107], ["Si", 0.6667, 0.5, 0.5107], ["Si", 0.8333, 0.8333, 0.5107], ["Si", 0.6667, 1.0, 0.5107], ["Si", 0.8333, 0.3333, 0.5107], ["Si", 0.0, 0.6667, 0.5107], ["Si", 0.0, 0.1667, 0.5107], ["C", 0.1667, 0.6667, 0.4963], ["C", 0.3333, 0.0, 0.4963], ["C", 0.1667, 0.1667, 0.4963], ["C", 0.3333, 0.5, 0.4963], ["C", 0.5, 0.8333, 0.4963], ["C", 0.5, 0.3333, 0.4963], ["C", 0.6667, 0.6667, 0.4963], ["C", 0.8333, 0.0, 0.4963], ["C", 0.6667, 0.1667, 0.4963], ["C", 0.8333, 0.5, 0.4963], ["C", 0.0, 0.8333, 0.4963], ["C", 0.0, 0.3333, 0.4963], ["Si", 0.1667, 0.6667, 0.4532], ["Si", 0.3333, 0.0, 0.4532], ["Si", 0.1667, 0.1667, 0.4532], ["Si", 0.3333, 0.5, 0.4532], ["Si", 0.5, 0.8333, 0.4532], ["Si", 0.5, 0.3333, 0.4532], ["Si", 0.6667, 0.6667, 0.4532], ["Si", 0.8333, 0.0, 0.4532], ["Si", 0.6667, 0.1667, 0.4532], ["Si", 0.8333, 0.5, 0.4532], ["Si", 0.0, 0.8333, 0.4532], ["Si", 0.0, 0.3333, 0.4532], ["C", 1.0, 0.5, 0.4389], ["C", 0.1667, 0.8333, 0.4389], ["C", 0.0, 0.0, 0.4389], ["C", 0.1667, 0.3333, 0.4389], ["C", 0.3333, 0.6667, 0.4389], ["C", 0.3333, 0.1667, 0.4389], ["C", 0.5, 0.5, 0.4389], ["C", 0.6667, 0.8333, 0.4389], ["C", 0.5, 1.0, 0.4389], ["C", 0.6667, 0.3333, 0.4389], ["C", 0.8333, 0.6667, 0.4389], ["C", 0.8333, 0.1667, 0.4389], ["Si", 1.0, 0.5, 0.3957], ["Si", 0.1667, 0.8333, 0.3957], ["Si", 0.0, 0.0, 0.3957], ["Si", 0.1667, 0.3333, 0.3957], ["Si", 0.3333, 0.6667, 0.3957], ["Si", 0.3333, 0.1667, 0.3957], ["Si", 0.5, 0.5, 0.3957], ["Si", 0.6667, 0.8333, 0.3957], ["Si", 0.5, 1.0, 0.3957], ["Si", 0.6667, 0.3333, 0.3957], ["Si", 0.8333, 0.6667, 0.3957], ["Si", 0.8333, 0.1667, 0.3957], ["C", 0.1667, 0.6667, 0.3813], ["C", 0.3333, 0.0, 0.3813], ["C", 0.1667, 0.1667, 0.3813], ["C", 0.3333, 0.5, 0.3813], ["C", 0.5, 0.8333, 0.3813], ["C", 0.5, 0.3333, 0.3813], ["C", 0.6667, 0.6667, 0.3813], ["C", 0.8333, 0.0, 0.3813], ["C", 0.6667, 0.1667, 0.3813], ["C", 0.8333, 0.5, 0.3813], ["C", 0.0, 0.8333, 0.3813], ["C", 0.0, 0.3333, 0.3813], ["H", 0.1667, 0.6667, 0.3569], ["H", 0.3333, 0.0, 0.3569], ["H", 0.1667, 0.1667, 0.3569], ["H", 0.3333, 0.5, 0.3569], ["H", 0.5, 0.8333, 0.3569], ["H", 0.5, 0.3333, 0.3569], ["H", 0.6667, 0.6667, 0.3569], ["H", 0.8333, 0.0, 0.3569], ["H", 0.6667, 0.1667, 0.3569], ["H", 0.8333, 0.5, 0.3569], ["H", 0.0, 0.8333, 0.3569], ["H", 0.0, 0.3333, 0.3569], ["Si", 0.0023, 0.5023, 0.0005], ["Si", 0.1701, 0.8407, 0.9995], ["Si", 0.0024, 0.0053, 0.9997], ["Si", 0.1687, 0.3393, 0.0006], ["Si", 0.337, 0.6735, 0.0022], ["Si", 0.3365, 0.1713, 0.0004], ["Si", 0.499, 0.5021, 0.9998], ["Si", 0.6713, 0.8383, 0.9975], ["Si", 0.5044, 0.0046, 0.9992], ["Si", 0.6684, 0.3382, 0.9995], ["Si", 0.8365, 0.6718, 0.0001], ["Si", 0.8346, 0.1707, 0.9992], ["C", 0.1676, 0.6718, 0.0142], ["C", 0.3372, 0.0045, 0.0141], ["C", 0.1695, 0.1716, 0.0141], ["C", 0.3351, 0.5046, 0.015], ["C", 0.5053, 0.8393, 0.0142], ["C", 0.5022, 0.3372, 0.0142], ["C", 0.6674, 0.6694, 0.0132], ["C", 0.8357, 0.0047, 0.0135], ["C", 0.6688, 0.1712, 0.0136], ["C", 0.8352, 0.503, 0.0143], ["C", 0.0031, 0.8386, 0.0142], ["C", 0.0007, 0.3354, 0.0145], ["Si", 0.1665, 0.6677, 0.0575], ["Si", 0.334, 0.0007, 0.0573], ["Si", 0.167, 0.1673, 0.0574], ["Si", 0.3338, 0.5006, 0.0578], ["Si", 0.5016, 0.8348, 0.0573], ["Si", 0.5006, 0.3341, 0.0574], ["Si", 0.6665, 0.6673, 0.0568], ["Si", 0.8335, 0.0007, 0.0569], ["Si", 0.667, 0.1673, 0.0571], ["Si", 0.8334, 0.5003, 0.0574], ["Si", 0.0006, 0.8342, 0.0573], ["Si", 0.9997, 0.3332, 0.0575], ["C", 0.1667, 0.5, 0.0717], ["C", 0.3333, 0.8333, 0.0717], ["C", 0.1667, 1.0, 0.0717], ["C", 0.3333, 0.3333, 0.0717], ["C", 0.5, 0.6667, 0.0717], ["C", 0.5, 0.1667, 0.0717], ["C", 0.6667, 0.5, 0.0717], ["C", 0.8333, 0.8333, 0.0717], ["C", 0.6667, 1.0, 0.0717], ["C", 0.8333, 0.3333, 0.0717], ["C", 0.0, 0.6667, 0.0717], ["C", 0.0, 0.1667, 0.0717], ["Si", 0.1667, 0.5, 0.115], ["Si", 0.3333, 0.8333, 0.115], ["Si", 0.1667, 1.0, 0.115], ["Si", 0.3333, 0.3333, 0.115], ["Si", 0.5, 0.6667, 0.115], ["Si", 0.5, 0.1667, 0.115], ["Si", 0.6667, 0.5, 0.115], ["Si", 0.8333, 0.8333, 0.115], ["Si", 0.6667, 1.0, 0.115], ["Si", 0.8333, 0.3333, 0.115], ["Si", 0.0, 0.6667, 0.115], ["Si", 0.0, 0.1667, 0.115], ["C", 0.1667, 0.6667, 0.1294], ["C", 0.3333, 0.0, 0.1294], ["C", 0.1667, 0.1667, 0.1294], ["C", 0.3333, 0.5, 0.1294], ["C", 0.5, 0.8333, 0.1294], ["C", 0.5, 0.3333, 0.1294], ["C", 0.6667, 0.6667, 0.1294], ["C", 0.8333, 0.0, 0.1294], ["C", 0.6667, 0.1667, 0.1294], ["C", 0.8333, 0.5, 0.1294], ["C", 0.0, 0.8333, 0.1294], ["C", 0.0, 0.3333, 0.1294], ["Si", 0.1667, 0.6667, 0.1725], ["Si", 0.3333, 0.0, 0.1725], ["Si", 0.1667, 0.1667, 0.1725], ["Si", 0.3333, 0.5, 0.1725], ["Si", 0.5, 0.8333, 0.1725], ["Si", 0.5, 0.3333, 0.1725], ["Si", 0.6667, 0.6667, 0.1725], ["Si", 0.8333, 0.0, 0.1725], ["Si", 0.6667, 0.1667, 0.1725], ["Si", 0.8333, 0.5, 0.1725], ["Si", 0.0, 0.8333, 0.1725], ["Si", 0.0, 0.3333, 0.1725], ["C", 1.0, 0.5, 0.1867], ["C", 0.1667, 0.8333, 0.1867], ["C", 0.0, 0.0, 0.1867], ["C", 0.1667, 0.3333, 0.1867], ["C", 0.3333, 0.6667, 0.1867], ["C", 0.3333, 0.1667, 0.1867], ["C", 0.5, 0.5, 0.1867], ["C", 0.6667, 0.8333, 0.1867], ["C", 0.5, 1.0, 0.1867], ["C", 0.6667, 0.3333, 0.1867], ["C", 0.8333, 0.6667, 0.1867], ["C", 0.8333, 0.1667, 0.1867], ["Si", 1.0, 0.5, 0.2299], ["Si", 0.1667, 0.8333, 0.2299], ["Si", 0.0, 0.0, 0.2299], ["Si", 0.1667, 0.3333, 0.2299], ["Si", 0.3333, 0.6667, 0.2299], ["Si", 0.3333, 0.1667, 0.2299], ["Si", 0.5, 0.5, 0.2299], ["Si", 0.6667, 0.8333, 0.2299], ["Si", 0.5, 1.0, 0.2299], ["Si", 0.6667, 0.3333, 0.2299], ["Si", 0.8333, 0.6667, 0.2299], ["Si", 0.8333, 0.1667, 0.2299], ["C", 0.1667, 0.6667, 0.2443], ["C", 0.3333, 0.0, 0.2443], ["C", 0.1667, 0.1667, 0.2443], ["C", 0.3333, 0.5, 0.2443], ["C", 0.5, 0.8333, 0.2443], ["C", 0.5, 0.3333, 0.2443], ["C", 0.6667, 0.6667, 0.2443], ["C", 0.8333, 0.0, 0.2443], ["C", 0.6667, 0.1667, 0.2443], ["C", 0.8333, 0.5, 0.2443], ["C", 0.0, 0.8333, 0.2443], ["C", 0.0, 0.3333, 0.2443], ["H", 0.1667, 0.6667, 0.2688], ["H", 0.3333, 0.0, 0.2688], ["H", 0.1667, 0.1667, 0.2688], ["H", 0.3333, 0.5, 0.2688], ["H", 0.5, 0.8333, 0.2688], ["H", 0.5, 0.3333, 0.2688], ["H", 0.6667, 0.6667, 0.2688], ["H", 0.8333, 0.0, 0.2688], ["H", 0.6667, 0.1667, 0.2688], ["H", 0.8333, 0.5, 0.2688], ["H", 0.0, 0.8333, 0.2688], ["H", 0.0, 0.3333, 0.2688], ["O", 0.5822, 0.266, 0.729], ["Zr", 0.6821, 0.1326, 0.9243], ["O", 0.9642, 0.9074, 0.8374], ["O", 0.3717, 0.9564, 0.729], ["O", 0.2885, 0.1851, 0.7869], ["Zr", 0.2705, 0.3455, 0.8712], ["O", 0.5985, 0.2823, 0.7889], ["O", 0.186, 0.8597, 0.9617], ["O", 0.9162, 0.3752, 0.7214], ["Zr", 0.151, 0.2166, 0.7501], ["O", 0.2664, 0.4844, 0.8387], ["O", 0.7992, 0.2159, 0.7793], ["Zr", 0.4782, 0.3203, 0.6938], ["O", 0.014, 0.8769, 0.7234], ["Zn", 0.7977, 0.8906, 0.9259], ["O", 0.4919, 0.5147, 0.7845], ["O", 0.2998, 0.6823, 0.7841], ["Zn", 0.081, 0.3318, 0.818], ["Zn", 0.4803, 0.3532, 0.8076], ["O", 0.9775, 0.1356, 0.7199], ["O", 0.7154, 0.796, 0.7224], ["O", 0.4906, 0.487, 0.7198], ["Zr", 0.1567, 0.5421, 0.749], ["O", 0.9645, 0.0499, 0.7795], ["Zn", 0.1483, 0.052, 0.816], ["O", 0.8431, 0.6462, 0.8604], ["O", 0.0949, 0.6773, 0.8435], ["Zr", 0.641, 0.5865, 0.8721], ["O", 0.3065, 0.1961, 0.7276], ["O", 0.7679, 0.0169, 0.8338], ["O", 0.1522, 0.372, 0.9047], ["O", 0.8014, 0.0603, 0.8991], ["Zr", 0.49, 0.87, 0.7539], ["O", 0.4495, 0.9844, 0.7872], ["Zr", 0.2666, 0.824, 0.8162], ["O", 0.3688, 0.6993, 0.7251], ["O", 0.17, 0.355, 0.9633], ["Zr", 0.4301, 0.6259, 0.8122], ["O", 0.1132, 0.1884, 0.8454], ["O", 0.6833, 0.4926, 0.91], ["O", 0.1642, 0.8302, 0.663], ["Zr", 0.0055, 0.2988, 0.6898], ["O", 0.8275, 0.161, 0.6636], ["Zn", 0.8314, 0.0871, 0.7522], ["O", 0.9919, 0.9367, 0.9019], ["Zr", 0.9967, 0.7375, 0.7549], ["O", 0.6668, 0.3451, 0.9614], ["Zr", 0.8119, 0.8791, 0.8054], ["Zr", 0.3182, 0.519, 0.9333], ["Zr", 0.342, 0.8338, 0.9313], ["O", 0.2395, 0.9155, 0.9037], ["O", 0.4763, 0.4851, 0.9623], ["O", 0.1487, 0.8663, 0.7853], ["Zr", 0.7811, 0.3681, 0.754], ["O", 0.0128, 0.0099, 0.9624], ["O", 0.6652, 0.7671, 0.8926], ["Zn", 0.3773, 0.5484, 0.6924], ["O", 0.677, 0.8442, 0.9609], ["O", 0.6091, 0.8028, 0.7796], ["Zr", 0.8747, 0.8536, 0.6914], ["O", 0.8491, 0.3493, 0.9084], ["O", 0.8211, 0.7215, 0.7804], ["O", 0.6862, 0.8477, 0.664], ["O", 0.5087, 0.0048, 0.9614], ["O", 0.3374, 0.68, 0.9648], ["Zr", 0.9114, 0.4827, 0.8645], ["Zr", 0.6413, 0.6271, 0.7487], ["O", 0.1703, 0.3418, 0.6619], ["O", 0.6257, 0.7201, 0.8359], ["O", 0.6554, 0.0161, 0.729], ["O", 0.9902, 0.4785, 0.6645], ["O", 0.8425, 0.6756, 0.6652], ["O", 0.5353, 0.1899, 0.9096], ["O", 0.9997, 0.6444, 0.9021], ["Zn", 0.9364, 0.0637, 0.8678], ["O", 0.9994, 0.4957, 0.9629], ["Zn", 0.6565, 0.9942, 0.6854], ["O", 0.4688, 0.4077, 0.8489], ["Zn", 0.4107, 0.0698, 0.8758], ["O", 0.5708, 0.0728, 0.8536], ["O", 0.4214, 0.7912, 0.8389], ["Zr", 0.0495, 0.8187, 0.87], ["O", 0.1435, 0.3694, 0.777], ["Zr", 0.2886, 0.8117, 0.6936], ["O", 0.3277, 0.6684, 0.6648], ["O", 0.9771, 0.5358, 0.7723], ["Zn", 0.8484, 0.5095, 0.6877], ["Zr", 0.7123, 0.2078, 0.823], ["O", 0.4813, 0.976, 0.6656], ["O", 0.9265, 0.3276, 0.8399], ["Zr", 0.164, 0.0226, 0.932], ["Zr", 0.4913, 0.3344, 0.9294], ["O", 0.7187, 0.3745, 0.8463], ["O", 0.8313, 0.1787, 0.9612], ["O", 0.6627, 0.3539, 0.6661], ["O", 0.1158, 0.6814, 0.7229], ["O", 0.79, 0.5598, 0.732], ["O", 0.3377, 0.1739, 0.9625], ["O", 0.3468, 0.1754, 0.6633], ["O", 0.1894, 0.406, 0.7204], ["O", 0.4412, 0.4796, 0.9035], ["Zr", 0.6048, 0.8932, 0.865], ["Zr", 0.4163, 0.1294, 0.7578], ["O", 0.4847, 0.4842, 0.6632], ["O", 0.8478, 0.6726, 0.9632], ["O", 0.9977, 0.0103, 0.6621], ["O", 0.2508, 0.9744, 0.8449], ["Zr", 0.862, 0.5324, 0.9349], ["Zn", 0.9985, 0.325, 0.9351], ["O", 0.2895, 0.1999, 0.9048], ["O", 0.3028, 0.6635, 0.9081], ["O", 0.5242, 0.9359, 0.9058]]}, "structure_after_r2scan": {"lattice_angstrom": [[9.228, 5.328, 0.0], [-9.228, 5.328, 0.0], [0.0, 0.0, 43.802]], "sites_fractional": [["Si", 0.9971, 0.4941, 0.627], ["Si", 0.1628, 0.8308, 0.6255], ["Si", 0.0003, 0.003, 0.6246], ["Si", 0.1671, 0.3329, 0.6243], ["Si", 0.331, 0.6642, 0.6262], ["Si", 0.3326, 0.1653, 0.6257], ["Si", 0.4957, 0.4953, 0.6259], ["Si", 0.6683, 0.8336, 0.6264], ["Si", 0.4923, 0.9932, 0.6273], ["Si", 0.6633, 0.3345, 0.6275], ["Si", 0.8334, 0.6682, 0.6266], ["Si", 0.8286, 0.1622, 0.6251], ["C", 0.1634, 0.6629, 0.6121], ["C", 0.3304, 0.9972, 0.6118], ["C", 0.1678, 0.167, 0.6109], ["C", 0.3328, 0.5004, 0.6111], ["C", 0.4991, 0.8313, 0.6123], ["C", 0.4992, 0.3319, 0.6111], ["C", 0.665, 0.6646, 0.6126], ["C", 0.8316, 0.9992, 0.6105], ["C", 0.6612, 0.1647, 0.6134], ["C", 0.8324, 0.4996, 0.6129], ["C", 0.9982, 0.8334, 0.6114], ["C", 0.9968, 0.3298, 0.6113], ["Si", 0.1659, 0.6655, 0.5686], ["Si", 0.3331, 0.9995, 0.5685], ["Si", 0.1671, 0.1667, 0.568], ["Si", 0.3335, 0.5004, 0.5682], ["Si", 0.4999, 0.8329, 0.5687], ["Si", 0.5001, 0.3331, 0.5683], ["Si", 0.6664, 0.6663, 0.5688], ["Si", 0.8329, 0.9998, 0.568], ["Si", 0.665, 0.1661, 0.569], ["Si", 0.8331, 0.5, 0.5689], ["Si", 0.9995, 0.8331, 0.5683], ["Si", 0.9992, 0.3327, 0.5682], ["C", 0.1667, 0.5, 0.5539], ["C", 0.3333, 0.8333, 0.5539], ["C", 0.1667, 1.0, 0.5539], ["C", 0.3333, 0.3333, 0.5539], ["C", 0.5, 0.6667, 0.5539], ["C", 0.5, 0.1667, 0.5539], ["C", 0.6667, 0.5, 0.5539], ["C", 0.8333, 0.8333, 0.5539], ["C", 0.6667, 1.0, 0.5539], ["C", 0.8333, 0.3333, 0.5539], ["C", 0.0, 0.6667, 0.5539], ["C", 0.0, 0.1667, 0.5539], ["Si", 0.1667, 0.5, 0.5107], ["Si", 0.3333, 0.8333, 0.5107], ["Si", 0.1667, 1.0, 0.5107], ["Si", 0.3333, 0.3333, 0.5107], ["Si", 0.5, 0.6667, 0.5107], ["Si", 0.5, 0.1667, 0.5107], ["Si", 0.6667, 0.5, 0.5107], ["Si", 0.8333, 0.8333, 0.5107], ["Si", 0.6667, 1.0, 0.5107], ["Si", 0.8333, 0.3333, 0.5107], ["Si", 0.0, 0.6667, 0.5107], ["Si", 0.0, 0.1667, 0.5107], ["C", 0.1667, 0.6667, 0.4963], ["C", 0.3333, 0.0, 0.4963], ["C", 0.1667, 0.1667, 0.4963], ["C", 0.3333, 0.5, 0.4963], ["C", 0.5, 0.8333, 0.4963], ["C", 0.5, 0.3333, 0.4963], ["C", 0.6667, 0.6667, 0.4963], ["C", 0.8333, 0.0, 0.4963], ["C", 0.6667, 0.1667, 0.4963], ["C", 0.8333, 0.5, 0.4963], ["C", 0.0, 0.8333, 0.4963], ["C", 0.0, 0.3333, 0.4963], ["Si", 0.1667, 0.6667, 0.4532], ["Si", 0.3333, 0.0, 0.4532], ["Si", 0.1667, 0.1667, 0.4532], ["Si", 0.3333, 0.5, 0.4532], ["Si", 0.5, 0.8333, 0.4532], ["Si", 0.5, 0.3333, 0.4532], ["Si", 0.6667, 0.6667, 0.4532], ["Si", 0.8333, 0.0, 0.4532], ["Si", 0.6667, 0.1667, 0.4532], ["Si", 0.8333, 0.5, 0.4532], ["Si", 0.0, 0.8333, 0.4532], ["Si", 0.0, 0.3333, 0.4532], ["C", 1.0, 0.5, 0.4389], ["C", 0.1667, 0.8333, 0.4389], ["C", 0.0, 0.0, 0.4389], ["C", 0.1667, 0.3333, 0.4389], ["C", 0.3333, 0.6667, 0.4389], ["C", 0.3333, 0.1667, 0.4389], ["C", 0.5, 0.5, 0.4389], ["C", 0.6667, 0.8333, 0.4389], ["C", 0.5, 1.0, 0.4389], ["C", 0.6667, 0.3333, 0.4389], ["C", 0.8333, 0.6667, 0.4389], ["C", 0.8333, 0.1667, 0.4389], ["Si", 1.0, 0.5, 0.3957], ["Si", 0.1667, 0.8333, 0.3957], ["Si", 0.0, 0.0, 0.3957], ["Si", 0.1667, 0.3333, 0.3957], ["Si", 0.3333, 0.6667, 0.3957], ["Si", 0.3333, 0.1667, 0.3957], ["Si", 0.5, 0.5, 0.3957], ["Si", 0.6667, 0.8333, 0.3957], ["Si", 0.5, 1.0, 0.3957], ["Si", 0.6667, 0.3333, 0.3957], ["Si", 0.8333, 0.6667, 0.3957], ["Si", 0.8333, 0.1667, 0.3957], ["C", 0.1667, 0.6667, 0.3813], ["C", 0.3333, 0.0, 0.3813], ["C", 0.1667, 0.1667, 0.3813], ["C", 0.3333, 0.5, 0.3813], ["C", 0.5, 0.8333, 0.3813], ["C", 0.5, 0.3333, 0.3813], ["C", 0.6667, 0.6667, 0.3813], ["C", 0.8333, 0.0, 0.3813], ["C", 0.6667, 0.1667, 0.3813], ["C", 0.8333, 0.5, 0.3813], ["C", 0.0, 0.8333, 0.3813], ["C", 0.0, 0.3333, 0.3813], ["H", 0.1667, 0.6667, 0.3569], ["H", 0.3333, 0.0, 0.3569], ["H", 0.1667, 0.1667, 0.3569], ["H", 0.3333, 0.5, 0.3569], ["H", 0.5, 0.8333, 0.3569], ["H", 0.5, 0.3333, 0.3569], ["H", 0.6667, 0.6667, 0.3569], ["H", 0.8333, 0.0, 0.3569], ["H", 0.6667, 0.1667, 0.3569], ["H", 0.8333, 0.5, 0.3569], ["H", 0.0, 0.8333, 0.3569], ["H", 0.0, 0.3333, 0.3569], ["Si", 0.0013, 0.4995, 0.0004], ["Si", 0.169, 0.8373, 0.9996], ["Si", 0.0011, 0.0024, 0.9994], ["Si", 0.1673, 0.3366, 0.0006], ["Si", 0.3359, 0.6703, 0.0021], ["Si", 0.3346, 0.1679, 0.0003], ["Si", 0.4981, 0.4992, 0.9995], ["Si", 0.6698, 0.8355, 0.9974], ["Si", 0.5028, 0.0013, 0.9992], ["Si", 0.6668, 0.335, 0.9995], ["Si", 0.8353, 0.6692, 0.9997], ["Si", 0.8335, 0.1678, 0.9992], ["C", 0.1668, 0.6689, 0.0141], ["C", 0.336, 0.0019, 0.014], ["C", 0.1682, 0.1691, 0.0138], ["C", 0.3344, 0.502, 0.0148], ["C", 0.5039, 0.8364, 0.0141], ["C", 0.5007, 0.3343, 0.014], ["C", 0.6666, 0.667, 0.0129], ["C", 0.8347, 0.002, 0.0133], ["C", 0.6675, 0.1685, 0.0134], ["C", 0.8342, 0.5009, 0.0139], ["C", 0.0018, 0.8359, 0.0139], ["C", 0.9996, 0.333, 0.0144], ["Si", 0.1662, 0.6672, 0.0574], ["Si", 0.3339, 0.0002, 0.0573], ["Si", 0.1667, 0.1669, 0.0573], ["Si", 0.3337, 0.5002, 0.0577], ["Si", 0.5014, 0.8342, 0.0572], ["Si", 0.5002, 0.3335, 0.0573], ["Si", 0.6664, 0.6667, 0.0567], ["Si", 0.8334, 0.0002, 0.0568], ["Si", 0.6666, 0.1668, 0.057], ["Si", 0.8331, 0.4998, 0.0572], ["Si", 0.0003, 0.8337, 0.0572], ["Si", 0.9995, 0.3327, 0.0575], ["C", 0.1667, 0.5, 0.0717], ["C", 0.3333, 0.8333, 0.0717], ["C", 0.1667, 1.0, 0.0717], ["C", 0.3333, 0.3333, 0.0717], ["C", 0.5, 0.6667, 0.0717], ["C", 0.5, 0.1667, 0.0717], ["C", 0.6667, 0.5, 0.0717], ["C", 0.8333, 0.8333, 0.0717], ["C", 0.6667, 1.0, 0.0717], ["C", 0.8333, 0.3333, 0.0717], ["C", 0.0, 0.6667, 0.0717], ["C", 0.0, 0.1667, 0.0717], ["Si", 0.1667, 0.5, 0.115], ["Si", 0.3333, 0.8333, 0.115], ["Si", 0.1667, 1.0, 0.115], ["Si", 0.3333, 0.3333, 0.115], ["Si", 0.5, 0.6667, 0.115], ["Si", 0.5, 0.1667, 0.115], ["Si", 0.6667, 0.5, 0.115], ["Si", 0.8333, 0.8333, 0.115], ["Si", 0.6667, 1.0, 0.115], ["Si", 0.8333, 0.3333, 0.115], ["Si", 0.0, 0.6667, 0.115], ["Si", 0.0, 0.1667, 0.115], ["C", 0.1667, 0.6667, 0.1294], ["C", 0.3333, 0.0, 0.1294], ["C", 0.1667, 0.1667, 0.1294], ["C", 0.3333, 0.5, 0.1294], ["C", 0.5, 0.8333, 0.1294], ["C", 0.5, 0.3333, 0.1294], ["C", 0.6667, 0.6667, 0.1294], ["C", 0.8333, 0.0, 0.1294], ["C", 0.6667, 0.1667, 0.1294], ["C", 0.8333, 0.5, 0.1294], ["C", 0.0, 0.8333, 0.1294], ["C", 0.0, 0.3333, 0.1294], ["Si", 0.1667, 0.6667, 0.1725], ["Si", 0.3333, 0.0, 0.1725], ["Si", 0.1667, 0.1667, 0.1725], ["Si", 0.3333, 0.5, 0.1725], ["Si", 0.5, 0.8333, 0.1725], ["Si", 0.5, 0.3333, 0.1725], ["Si", 0.6667, 0.6667, 0.1725], ["Si", 0.8333, 0.0, 0.1725], ["Si", 0.6667, 0.1667, 0.1725], ["Si", 0.8333, 0.5, 0.1725], ["Si", 0.0, 0.8333, 0.1725], ["Si", 0.0, 0.3333, 0.1725], ["C", 1.0, 0.5, 0.1867], ["C", 0.1667, 0.8333, 0.1867], ["C", 0.0, 0.0, 0.1867], ["C", 0.1667, 0.3333, 0.1867], ["C", 0.3333, 0.6667, 0.1867], ["C", 0.3333, 0.1667, 0.1867], ["C", 0.5, 0.5, 0.1867], ["C", 0.6667, 0.8333, 0.1867], ["C", 0.5, 1.0, 0.1867], ["C", 0.6667, 0.3333, 0.1867], ["C", 0.8333, 0.6667, 0.1867], ["C", 0.8333, 0.1667, 0.1867], ["Si", 1.0, 0.5, 0.2299], ["Si", 0.1667, 0.8333, 0.2299], ["Si", 0.0, 0.0, 0.2299], ["Si", 0.1667, 0.3333, 0.2299], ["Si", 0.3333, 0.6667, 0.2299], ["Si", 0.3333, 0.1667, 0.2299], ["Si", 0.5, 0.5, 0.2299], ["Si", 0.6667, 0.8333, 0.2299], ["Si", 0.5, 1.0, 0.2299], ["Si", 0.6667, 0.3333, 0.2299], ["Si", 0.8333, 0.6667, 0.2299], ["Si", 0.8333, 0.1667, 0.2299], ["C", 0.1667, 0.6667, 0.2443], ["C", 0.3333, 0.0, 0.2443], ["C", 0.1667, 0.1667, 0.2443], ["C", 0.3333, 0.5, 0.2443], ["C", 0.5, 0.8333, 0.2443], ["C", 0.5, 0.3333, 0.2443], ["C", 0.6667, 0.6667, 0.2443], ["C", 0.8333, 0.0, 0.2443], ["C", 0.6667, 0.1667, 0.2443], ["C", 0.8333, 0.5, 0.2443], ["C", 0.0, 0.8333, 0.2443], ["C", 0.0, 0.3333, 0.2443], ["H", 0.1667, 0.6667, 0.2688], ["H", 0.3333, 0.0, 0.2688], ["H", 0.1667, 0.1667, 0.2688], ["H", 0.3333, 0.5, 0.2688], ["H", 0.5, 0.8333, 0.2688], ["H", 0.5, 0.3333, 0.2688], ["H", 0.6667, 0.6667, 0.2688], ["H", 0.8333, 0.0, 0.2688], ["H", 0.6667, 0.1667, 0.2688], ["H", 0.8333, 0.5, 0.2688], ["H", 0.0, 0.8333, 0.2688], ["H", 0.0, 0.3333, 0.2688], ["O", 0.5785, 0.248, 0.7285], ["Zr", 0.6801, 0.1223, 0.9246], ["O", 0.9663, 0.8914, 0.836], ["O", 0.3682, 0.9395, 0.7289], ["O", 0.2826, 0.1668, 0.7864], ["Zr", 0.2666, 0.3347, 0.8715], ["O", 0.5948, 0.266, 0.7884], ["O", 0.1834, 0.8527, 0.9615], ["O", 0.9217, 0.3572, 0.7233], ["Zr", 0.1446, 0.1952, 0.7494], ["O", 0.2609, 0.4683, 0.8378], ["O", 0.7928, 0.197, 0.7788], ["Zr", 0.4764, 0.3088, 0.6936], ["O", 0.0122, 0.8612, 0.7229], ["Zn", 0.7959, 0.88, 0.9262], ["O", 0.4891, 0.4986, 0.7842], ["O", 0.2962, 0.6631, 0.7838], ["Zn", 0.0763, 0.317, 0.8178], ["Zn", 0.4802, 0.3388, 0.8077], ["O", 0.9695, 0.1117, 0.7181], ["O", 0.7132, 0.7822, 0.7224], ["O", 0.4891, 0.4733, 0.7198], ["Zr", 0.1494, 0.5205, 0.7487], ["O", 0.9548, 0.0292, 0.7777], ["Zn", 0.1525, 0.0432, 0.8177], ["O", 0.8388, 0.6331, 0.8598], ["O", 0.0901, 0.6626, 0.8432], ["Zr", 0.6379, 0.5751, 0.8721], ["O", 0.303, 0.179, 0.7272], ["O", 0.7681, 0.0017, 0.8345], ["O", 0.1509, 0.3667, 0.9044], ["O", 0.7975, 0.0491, 0.8993], ["Zr", 0.4848, 0.8508, 0.7536], ["O", 0.448, 0.9672, 0.7867], ["Zr", 0.2624, 0.8053, 0.8161], ["O", 0.3627, 0.6804, 0.7246], ["O", 0.1676, 0.3509, 0.9631], ["Zr", 0.4282, 0.6093, 0.8122], ["O", 0.1095, 0.1744, 0.8459], ["O", 0.6804, 0.4789, 0.9092], ["O", 0.1628, 0.8246, 0.6628], ["Zr", 0.0023, 0.2851, 0.6895], ["O", 0.8236, 0.1562, 0.6633], ["Zn", 0.8246, 0.068, 0.7514], ["O", 0.9892, 0.9262, 0.9011], ["Zr", 0.9942, 0.7208, 0.7545], ["O", 0.6638, 0.34, 0.9613], ["Zr", 0.8103, 0.8625, 0.8053], ["Zr", 0.3188, 0.5129, 0.9335], ["Zr", 0.3411, 0.8259, 0.9317], ["O", 0.2364, 0.9047, 0.9036], ["O", 0.4751, 0.4792, 0.9619], ["O", 0.1504, 0.8476, 0.7839], ["Zr", 0.7771, 0.3507, 0.7536], ["O", 0.0103, 0.0047, 0.9619], ["O", 0.6623, 0.7558, 0.8926], ["Zn", 0.3731, 0.5362, 0.6922], ["O", 0.6739, 0.8405, 0.9607], ["O", 0.6056, 0.7842, 0.7791], ["Zr", 0.8771, 0.8585, 0.692], ["O", 0.8459, 0.3386, 0.9085], ["O", 0.8187, 0.7049, 0.7798], ["O", 0.6868, 0.846, 0.6638], ["O", 0.5062, 0.9989, 0.9612], ["O", 0.3359, 0.6738, 0.9646], ["Zr", 0.9037, 0.4676, 0.8647], ["Zr", 0.6392, 0.613, 0.7485], ["O", 0.168, 0.3401, 0.6615], ["O", 0.6242, 0.7068, 0.8358], ["O", 0.6486, 0.9997, 0.7286], ["O", 0.9845, 0.4713, 0.6648], ["O", 0.8426, 0.679, 0.665], ["O", 0.533, 0.1797, 0.9095], ["O", 0.9936, 0.632, 0.9019], ["Zn", 0.9332, 0.0519, 0.8684], ["O", 0.9977, 0.4913, 0.9627], ["Zn", 0.6503, 0.989, 0.6848], ["O", 0.4657, 0.3988, 0.8484], ["Zn", 0.4092, 0.0544, 0.8761], ["O", 0.567, 0.0571, 0.8528], ["O", 0.4196, 0.7753, 0.8383], ["Zr", 0.0472, 0.8046, 0.8698], ["O", 0.1337, 0.3468, 0.7765], ["Zr", 0.2822, 0.7982, 0.6932], ["O", 0.3262, 0.6629, 0.6643], ["O", 0.9716, 0.5194, 0.772], ["Zn", 0.8462, 0.5121, 0.6868], ["Zr", 0.7093, 0.1924, 0.8226], ["O", 0.4768, 0.9708, 0.6652], ["O", 0.9225, 0.315, 0.8397], ["Zr", 0.1607, 0.0125, 0.9322], ["Zr", 0.4878, 0.3234, 0.9294], ["O", 0.7134, 0.3594, 0.8452], ["O", 0.8299, 0.174, 0.9612], ["O", 0.6606, 0.3502, 0.6657], ["O", 0.1115, 0.6639, 0.7226], ["O", 0.7875, 0.5422, 0.7307], ["O", 0.3341, 0.1667, 0.9622], ["O", 0.3434, 0.1708, 0.6628], ["O", 0.1869, 0.386, 0.7201], ["O", 0.4382, 0.4683, 0.9032], ["Zr", 0.6009, 0.88, 0.865], ["Zr", 0.4127, 0.1119, 0.7577], ["O", 0.4807, 0.4769, 0.6631], ["O", 0.8449, 0.6679, 0.9624], ["O", 0.9984, 0.0105, 0.6616], ["O", 0.2498, 0.9579, 0.8445], ["Zr", 0.8574, 0.5237, 0.9354], ["Zn", 0.9975, 0.3189, 0.9355], ["O", 0.2863, 0.188, 0.9042], ["O", 0.3075, 0.6582, 0.9077], ["O", 0.5211, 0.9274, 0.9053]]}, "definitions": "The barrier for holes is the channel's valence edge less the insulator's, and that for electrons is the insulator's conduction edge less the channel's. By our own rule, the glass's valence edge passes over one filled level for every 20 anions, which in oxides usually puts it 0.2 to 0.7 eV under the highest, and with nitrogen can put it further. Its conduction edge passes over up to as many empty levels that are spread over fewer than ten atoms.", "run_times": ["r²SCAN and HSE06 on the channel's crystal (8 atoms): 8 s on 16 vCPUs (Intel Xeon).", "melt, quench and vibrations of the glass with PET-MAD, 6 runs (108 atoms): 2,171 to 2,923 s each on 4 vCPUs (AMD EPYC).", "r²SCAN relaxation of the glass in the DFT code, 6 runs (108 atoms): 255 to 839 s each on 16 vCPUs (Intel Xeon).", "levels of the glass in the DFT code, once with HSE06 and twice with dielectric-dependent PBE0, 6 runs (108 atoms): 360 to 700 s each on 16 vCPUs (Intel Xeon).", "melt and quench of the insulator on the channel with PET-MAD, 10 runs (280 atoms): 532 to 2,054 s each on 16 vCPUs (AMD EPYC, Intel Xeon).", "r²SCAN relaxation of the stack in the DFT code, 10 runs (376 atoms): 250 to 514 s each on 16 vCPUs (Intel Xeon)."]}